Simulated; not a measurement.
{"formula": "MgSn4", "space_group": "P2_1/c", "property": "Mössbauer parameters", "of": {"nucleus": "119Sn"}, "method": {"name": "r²SCAN", "program": "dft", "known_error": "In our tests its isomer shifts missed 27 measured ones by 0.12 mm/s on average, and its splittings were typically a quarter off, and too large for tin(II)."}, "notes": ["The parameters are for atoms at rest. Velocities are for the γ ray of 23.87 keV. The splitting has the sign of eQVzz, for the excited level's tabulated quadrupole moment Q of −132 mb (Stone, IAEA, INDC(NDS)-0833, 2021). A site's number counts its element's sites in the structure's order.", "The isomer shift is against CaSnO₃ or SnO₂, from the density at the nucleus by a straight line that is fitted to the measured shifts of 27 sites. How well it ranks similar crystals hasn't been tested.", "Spin–orbit coupling is left out, which can move the gradients at and beside Sn. In our tests it moved some heavy elements' by next to nothing, and Bi's in Bi₂Se₃ by over half.", "The remaining notes are on the crystal's structure and ground state.", "r²SCAN puts grey tin, the reference for Sn, about 0.1 eV per atom too far below white tin, the metal (against the real difference in Mehl et al., arXiv:2010.07168). So a metal's formation energy can be about 0.1 eV too high for each Sn atom, as our fit to measured intermetallics also finds, with a wide scatter. That changes its energy above the hull only where elemental Sn is a competing phase."], "structure": {"cell": {"a": 5.891, "b": 4.486, "c": 11.078, "beta": 102.75}, "sites": [["Mg", "2a", 0, 0, 0], ["Sn", "4e", 0.1438, 0.1113, 0.7185], ["Sn", "4e", 0.4672, 0.7438, 0.0803]], "relaxed_in": "r²SCAN", "starting_structure": "a calculated one from the Alexandria database"}, "values": {"sites": {"Sn1": {"isomer_shift_mm_per_s": 2.31, "quadrupole_splitting_mm_per_s": 0.62, "Vzz_1e21_V_per_m2": -7.16, "asymmetry": 0.54, "Vzz_axis": "at 31° to its shortest bond (to Sn)"}, "Sn2": {"isomer_shift_mm_per_s": 2.32, "quadrupole_splitting_mm_per_s": -0.96, "Vzz_1e21_V_per_m2": 10.8, "asymmetry": 0.67, "Vzz_axis": "towards a neighbouring Sn"}}, "mean_isomer_shift_mm_per_s": 2.31}, "ground_state": {"method": "r²SCAN", "program": "dft", "energy_above_hull_meV_per_atom": 154, "magnetic_order": "none"}, "notes_on_the_results": {"notes": ["By Löwdin's projections, Sn1's valence shell holds 1.55 s and 2.78 p electrons, of which the p orbital along the axis of Vzz holds 1.03 electrons, and the two across it 0.87 each on average; Sn2's valence shell holds 1.53 s and 2.72 p electrons, of which the p orbital along the axis of Vzz holds 0.83 electrons, and the two across it 0.94 each on average. These counts move charge from anions to cations, so they compare only between sites with like neighbours, and to about 0.03 electron. In our tests an imbalance of under 0.2 electron followed the gradient poorly. In a few test crystals an s electron was worth about +3.6 mm/s of shift, and a p electron −0.4."]}, "run_times": {"this_property": ["r²SCAN single point with electric field gradients, 2 runs (10 atoms): 25 s (672 k-points) and 56 s (1,400 k-points) on 16 vCPUs (Intel Xeon).", "r²SCAN single point (10 atoms, 324 k-points): 27 s on 16 vCPUs (Intel Xeon).", "Together these used 29 vCPU-minutes."]}}